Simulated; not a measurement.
{"formula": "Co3B", "space_group": "Pnma", "property": "dilute substitutional solute", "of": {"solute": "Ir"}, "method": {"name": "r²SCAN supercell, relaxed in a fixed cell and corrected for its strain", "program": "dft", "known_error": "In pure non-magnetic metals, plain r²SCAN missed 22 measured heats of solution by 0.13 eV on average and up to 0.5, 32 changes of volume by 0.6 Å³ and up to 3.8, with transition metals' the worst, and 18 bindings with a vacancy by 0.07 eV and up to 0.2, and all three heats at saturation were 0.3 to 0.7 eV too high; no compound was checked; no magnet was checked in this functional."}, "notes": ["One atom of Ir took the place of one of Co or B in a ferromagnetic supercell of 96 atoms that repeats every 9.4 Å, and the atoms were relaxed in the fixed cell. Each of three unlike sites was calculated.", "An element's sites are numbered in the order in which the structure lists them.", "The remaining notes are on the crystal's structure and ground state.", "r²SCAN puts the magnetic metals Cr, Fe and Co too low in energy beside many of their compounds, so one that has been made can seem unstable, most of all where that element is among its competing phases.", "r²SCAN can give a metal moments that are too large, or that the real one lacks, and can choose the wrong order."], "values": {"replaces": "Co", "site": ["Co", "4c", 0.0229, 0.25, 0.1345], "heat_of_solution_from_its_element_eV": 0.0, "chemical_potential_of_the_replaced_atom_for_that_heat_from_its_element_eV": 0.0, "heat_of_solution_at_saturation_eV": 0.02, "change_of_volume_Å3_per_solute_atom": 4.4, "solute_moment_μB": 0.3}, "structure": {"cell": {"a": 5.11, "b": 6.571, "c": 4.403}, "sites": [["Co", "4c", 0.0229, 0.25, 0.1345], ["Co", "8d", 0.1837, 0.0594, 0.6507], ["B", "4c", 0.3801, 0.25, 0.9392]], "relaxed_in": "r²SCAN", "starting_structure": "a measured one from the Crystallography Open Database"}, "ground_state": {"method": "r²SCAN", "program": "dft", "energy_above_hull_meV_per_atom": 36, "magnetic_order": "ferromagnetic"}, "notes_on_the_results": {"notes": ["Its heat of solution on Co1 is 0.00 eV, counted from fcc Ir (space group Fm-3m). By these energies the host lies above a mixture of other phases, and so can't grow in equilibrium. The conditions that those would set stand in for its growth, with a chemical potential, counted from the element at 0 K, of 0.00 eV for Co. The heat would be 0.04 eV on Co2 and 3.36 eV on B. At saturation the heat on Co1 is 0.02 eV, with chemical potentials, counted from the elements at 0 K, of −0.02 eV for Ir and 0.00 eV for Co, in equilibrium with elemental Co, solid CoB from the Materials Project and solid Ir₄B₃ from our own calculations. That heat depends on how stable solid Ir₄B₃ really is, for which only a predicted structure was used. With little or no cost even then, it may dissolve far beyond the dilute limit, or form a compound that isn't listed. The host lies 36 meV per atom above its competing phases of other formulas, and is taken as level with them for the chemical potentials, which is a convention: setting them by the host and some of those phases could move a heat by many times that much.", "With the Ir on Co1, relaxing moves the nearest atoms: 2 B by 0.07 Å outwards. The Ir stays on the site, and as nearest neighbours has 2 B at 2.09 Å. By the cell's stress and the host's bulk modulus, each atom of Ir would swell the crystal by 4.4 Å³, or 47% of a mean atom's volume. For the fixed cell's strain, 0.01 eV has been taken off its energy there. The solute is set against the supercell relaxed without it, which lies 0.04 eV under the undistorted crystal. The Ir has a moment of 0.32 μB, along the host's. It changes the crystal's net moment by −1.01 μB.", "On Co2 the Ir would change the volume by +5.5 Å³, has a moment of 0.32 μB along the host's, and has 3 B at 2.09 to 2.30 Å and 3 Co at 2.51 Å. On B it would change the volume by +17.6 Å³, has a moment of 0.64 μB along the host's, and has 9 Co at 2.28 to 2.55 Å and 1 B at 2.42 Å.", "No site between the atoms was calculated. Each cell was relaxed again after the Ir had been pushed 0.3 Å off its place, so that no symmetry could hold it. That lowered the cell's energy by 0.03 eV for the lone Ir on Co1, and the results above are for that form. A lower form may still have been missed. Zero-point motion and the entropy of vibrations are left out."]}, "run_times": {"this_property": ["Choice of a supercell: 1 s on 16 vCPUs (AMD EPYC).", "r²SCAN single point (16 atoms, 1,080 k-points, spin-polarised): 63 s on 16 vCPUs (AMD EPYC).", "r²SCAN single point, 10 runs (spin-polarised): from 40 s (16 atoms, 1,080 k-points) to 4.5 min (96 atoms, 18 k-points) on 16 vCPUs (AMD EPYC), summing to 34 min.", "r²SCAN single point, 8 runs (96 atoms, 180 k-points, spin-polarised): 9.5 to 26 min each on 32 vCPUs, summing to 2.2 h.", "r²SCAN relaxation in a fixed cell, 10 runs (96 atoms, 18 k-points, spin-polarised): from 5.3 min (5 steps) to 14 min (13 steps) on 16 vCPUs (AMD EPYC), summing to 85 min.", "Together these used 102 vCPU-hours.", "Its runs, timed or not, include those on the perfect crystal, but not any shared ones behind its elements' energies and its competing phases."]}}